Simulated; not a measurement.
{"formula": "Cu2MgCr4S8", "space_group": "R-3m", "property": "relaxed structure and formation energy", "method": {"name": "r²SCAN", "program": "dft", "known_error": "On compounds other than oxides and halides in our tests, it missed measured formation enthalpies by 0.06 eV per atom and volumes by 1.6% on average. Its competing phases and elements may have used any of our builds. Put on one zero, their energies agreed within 0.13 meV per atom in nine of ten, but about one magnetic run in fifty ended in another state."}, "notes": ["The hull is built from a list of measured and predicted phases of these elements, in the same method. Most of those were relaxed by a learned potential and then loosely by DFT, which in a few left the potential's cell as it was.", "In our tests the cohesive energies of 22 transition metals missed by 0.4 eV per atom on average, and a compound carries its elements' errors in proportion.", "A label such as Cr1 counts that element's sites, in the structure's order.", "The relaxed crystal is itself among the listed phases, one from the Materials Project.", "r²SCAN can choose the wrong magnetic order, or give one to a crystal that really has none."], "caution": "Some of these results are doubtful; see the notes after them.", "structure": {"cell": {"a": 7, "c": 17.822}, "sites": [["Cu", "6c", 0, 0, 0.1407], ["Mg", "3a", 0, 0, 0], ["Cr", "3b", 0, 0, 0.5], ["Cr", "9e", 0.5, 0, 0], ["S", "6c", 0, 0, 0.2635], ["S", "18h", 0.1576, 0.8424, 0.5852]], "relaxed_in": "r²SCAN", "before_relaxation": {"source": "a calculated one from the Materials Project", "space_group": "P1", "cell": {"a": 7.035, "b": 7.042, "c": 7.169, "alpha": 91.8, "beta": 118.62, "gamma": 118.6}, "sites": [["Cu", "1a", 0, 0, 0], ["Cu", "1a", 0.4285, 0.5579, 0.0907], ["Mg", "1a", 0.7403, 0.6896, 0.5458], ["Cr", "1a", 0.1858, 0.6771, 0.4877], ["Cr", "1a", 0.2005, 0.1803, 0.4919], ["Cr", "1a", 0.6956, 0.1841, 0.9917], ["Cr", "1a", 0.6989, 0.1905, 0.4879], ["S", "1a", 0.1721, 0.427, 0.7071], ["S", "1a", 0.1794, 0.4168, 0.2437], ["S", "1a", 0.2181, 0.953, 0.7355], ["S", "1a", 0.2352, 0.9377, 0.2808], ["S", "1a", 0.6559, 0.9407, 0.7027], ["S", "1a", 0.671, 0.4032, 0.7336], ["S", "1a", 0.7142, 0.4294, 0.2514], ["S", "1a", 0.7172, 0.9576, 0.2469]]}}, "values": {"formation_energy_eV_per_atom": -0.978, "energy_above_hull_meV_per_atom": 20, "cohesive_energy_eV_per_atom": 4.12, "band_gap_eV": 0.49, "gap_is_direct": false, "least_direct_gap_eV": 0.82, "density_g_per_cm3": 4.06, "volume_Å3_per_atom": 16.8, "magnetic_order": "ferromagnetic", "kind_of_order_is_decided_in_this_method": true, "net_moment_μB_per_formula_unit": 12.0, "dimensions_of_bonding": 3, "is_polar": false, "nearest_neighbours_Å": {"Cu–S": 2.19, "Cr–S": 2.37, "Cu–Mg": 2.51}, "neighbours": {"Cu": "4 S (1 at 2.19 and 3 at 2.38 Å) and 1 Mg at 2.51 Å [CuS₄ tetrahedron, angles 102 to 116°]", "Mg": "2 Cu at 2.51 Å and 6 S at 2.58 Å [MgS₆ octahedron]", "Cr1": "6 S at 2.44 Å [CrS₆ octahedron, angles 85 to 95°]", "Cr2": "6 S (2 at 2.37 and 4 at 2.45 Å) [CrS₆ octahedron, angles 85 to 95°]", "S1": "1 Cu at 2.19 Å and 3 Cr at 2.37 Å", "S2": "1 Cu at 2.38 Å, 3 Cr (1 at 2.44 and 2 at 2.45 Å) and 1 Mg at 2.58 Å"}, "shortest_distances_of_other_pairs_Å": {"Mg–Cr": 3.5, "Cr–Cr": 3.5, "Cu–Cr": 3.98}, "lowest_mixture_of_other_formulas": [{"formula": "CuCr2S4", "space_group": "Fd-3m", "share_of_atoms": 0.467, "formation_energy_eV_per_atom": -0.89, "structure_is_from": "the Materials Project"}, {"formula": "MgCr2S4", "space_group": "Fd-3m", "share_of_atoms": 0.467, "formation_energy_eV_per_atom": -1.248, "structure_is_from": "the Materials Project"}, {"formula": "Cu", "share_of_atoms": 0.067}], "energy_above_that_mixture_meV_per_atom": 20}, "notes_on_the_results": {"notes": ["DFT reaches this structure both by itself and after a learned potential has taken the relaxation's first steps. No distortion of lower symmetry was looked for, except any that an order of spins or orbitals brings, so the crystal may be unstable against one.", "The crystal's relaxation began in space group P1 with 15 atoms in the primitive cell, and ended within 0.03 Å of the higher symmetry of space group R-3m.", "Through its 4 S, Cu shares a face with 1 Mg, and corners with 12 Cr. Through its 6 S, Mg shares faces with 2 Cu, edges with 6 Cr, and corners with 6 Cr. Through its 6 S, Cr1 shares edges with 6 Cr, and corners with 6 Cu and 6 Mg. Through its 6 S, Cr2 shares edges with 2 Mg and 6 Cr, and corners with 6 Cu.", "The formation energy is relative to fcc Cu, hcp Mg, antiferromagnetic bcc Cr and orthorhombic S₈.", "Learned potentials relaxed some other structures of this formula and put them higher, and DFT didn't calculate them, so one may still be lower. The nearest are in space groups P1 and I-4m2, and are estimated to lie about 15 and 280 meV per atom higher.", "The band gap is indirect, from Γ to the zone-boundary point k = (0, 0.5, 1). Both edges of the gap belong to the majority spin. The least direct gap within one spin lies at a point near k = (0, 0.41, 0.84). Here k is in the reciprocal axes of the conventional cell.", "Without a U, the gap in r²SCAN of a compound with moments on an open d shell can be several times too narrow."]}, "run_times": {"relaxation_and_ground_state": ["The learned potential PET-OMat, first guess at the structure, which DFT may not use (15 atoms): 9 s on 4 vCPUs (Intel Xeon).", "r²SCAN single point, 14 runs (spin-polarised): from 8 s (15 atoms, 48 k-points, light settings) to 48 s (30 atoms, 96 k-points) on 16 vCPUs (AMD EPYC), summing to 4.6 min.", "r²SCAN single point (15 atoms, 48 k-points, light settings): 16 s on 4 vCPUs (AMD EPYC).", "r²SCAN relaxation, 7 runs (spin-polarised): from 32 s (15 atoms, 100 k-points, 4 steps) to 77 s (15 atoms, 4×4×4 k-mesh, 14 steps) on 16 vCPUs (AMD EPYC), summing to 5.7 min.", "r²SCAN single point with band energies, 3 runs (15 atoms, 192 k-points, spin-polarised): from 35 s (bands at 45 k-points) to 70 s (bands at 260 k-points) on 16 vCPUs (AMD EPYC), summing to 2.6 min.", "Together these used 3.5 vCPU-hours."]}}